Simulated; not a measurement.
{"material": "amorphous SiO₂/largely crystalline HfO₂ with an oxide layer of Pr", "family": "dipole layers between amorphous silica and largely crystalline hafnia", "design": {"dopant": "Pr", "codopant": null, "share": 50}, "added_cations_1e14_per_cm2": {"Pr": 7.26}, "method": "Learned potentials made this structure. NEP89 quenched the two films, and PET-MAD relaxed them, and then, with every mass set to 25 u, melted the middle of the stack at 5000 K, held it at 3200 K for 4.5 ps, cooled it to 1400 K in 9 ps and then to 100 K, and relaxed it. r²SCAN in our DFT code at 500 eV (PAW, Γ point, dipole correction) then relaxed it for up to 12 steps, towards 0.12 eV/Å. Atoms tagged 0 stayed where the potentials put them, and those tagged 2 moved as one body. The undoped stacks' and crystalline oxides' values were calculated beforehand in our DFT code, with the same PAW files. A threshold shift is the vacuum step of a blank, which is the same stack with a layer of HfO₂, less this stack's. The learned potential is poor for open 4f shells, so it melted La in place of Pr, and only the DFT relaxation tells the two apart. There Pr is trivalent, with its 4f electrons held in the core, so their levels are left out of the gap.", "check_against_measurements": "This method missed its check: for six elements, differences between mean shifts were 0.32 V off, where 0.25 was allowed and predicting no change gives 0.44. That supports a large change's direction, and not its size. The other quantities are unchecked. No measured shift was compared for Pr.", "limits": "There is no silicon channel, gate metal or fixed charge, and the layer was put at the interface by hand. The potentials have no explicit long-range electrostatics. PET-MAD's energies favour large dipoles more than r²SCAN's do, so it probably exaggerates differences between layers. The slab's free faces can set its gap. The melt's height is fixed by an assumed volume for each oxide, which the added thickness mostly repeats.", "note": "This is one small glass. Its step scatters from glass to glass by 0.6 to 1.2 V, depending on the layer, so only the mean of many is a prediction. A state's shares are as our DFT code divides it among the atoms, and another division would give other shares.", "caution": "Some of these results are doubtful; see the notes after them.", "zero_of_the_shifts": "The blank only adds HfO₂ to HfO₂, which should shift nothing, yet its vacuum step lies 0.26 ± 0.05 V from that of the stack with no layer, for an unknown cause. So the zero of these shifts is unsure by about that much, and those from the blank were mostly more negative than the measured ones.", "threshold_shift_of_all_cells_V": {"mean": -0.682, "standard_error": 0.071, "cells": 128, "mean_from_the_stack_with_no_layer": -0.417}, "r2SCAN": {"vacuum_step_hafnia_less_silica_eV": 0.192, "slab_gap_eV": 3.786, "highest_filled_state_shares": {"O": 0.95, "Si": 0.0, "Hf": 0.04, "Pr": 0.0}, "lowest_empty_state_shares": {"O": 0.57, "Si": 0.1, "Hf": 0.01, "Pr": 0.33}, "threshold_shift_V": -1.587, "largest_force_left_eV_per_angstrom": 0.05, "dopants": {"Pr": {"effective_coordination_number": 5.19, "oxygen_bond_angstrom": 2.384, "share_of_its_oxygens_on_Si": 0.36, "share_of_its_oxygens_on_Hf": 0.61}}, "Si_O_Si_bridges": 43, "oxygens_on_one_Si": 10, "O_O_bonds": 0}, "structure_from_the_learned_potentials": {"cell_angstrom": [10.5, 10.5, 29.0], "elements": "O O Si O Si O O O O O Si Si O O O O O O O Si O O Si O O O O O Si O O O O Si O Si O Si O O Si O O O Si O O O Si O Si Si Si Si Si O O O O O O O O O Si Si Si Si O Si O Si O O O Hf O O O O O O O Hf Hf O O O O O Hf Hf O O O O O O Hf Hf O O Hf O Hf O O Hf Hf O Hf Hf O O Hf O Hf O O Hf O O O O O O Hf O Hf O O Hf O O O Hf O Hf Hf O O Hf Hf O O O O O Pr Pr Pr Pr O O O Pr Pr O O Pr O O O Pr", "tags": "11101100100001111100010011001010101110101001101101000000001100000111111121221212111222211121221111211111122112211222122221212222112211121122211211111111111111111111", "positions_angstrom": [[2.915, 2.79, 12.352], [10.23, 4.639, 9.42], [2.299, 0.451, 9.284], [2.556, 7.418, 8.517], [1.642, 1.922, 11.804], [1.683, 0.419, 12.434], [2.048, 0.667, 7.69], [3.734, 3.728, 5.756], [1.456, 9.598, 9.667], [0.396, 8.59, 7.472], [4.088, 7.032, 8.167], [5.14, 9.681, 6.638], [4.251, 5.845, 7.079], [1.508, 0.058, 15.021], [5.261, 9.26, 14.341], [8.42, 4.097, 12.089], [0.271, 7.31, 9.793], [0.451, 5.98, 11.939], [7.866, 5.01, 7.367], [4.957, 4.532, 6.441], [5.914, 10.472, 7.839], [8.262, 10.452, 9.156], [1.022, 4.642, 8.33], [4.654, 8.32, 7.377], [6.267, 1.336, 10.14], [6.13, 9.194, 9.975], [7.579, 8.41, 7.668], [7.849, 2.363, 8.107], [9.106, 2.61, 12.175], [9.134, 9.117, 5.596], [0.26, 2.682, 12.178], [1.551, 3.405, 7.418], [7.234, 4.211, 9.74], [1.189, 8.236, 8.82], [7.206, 9.033, 12.676], [0.567, 5.742, 10.381], [4.891, 7.653, 12.11], [7.139, 3.821, 8.187], [3.528, 5.426, 12.06], [9.204, 5.132, 5.224], [3.351, 4.176, 13.155], [6.347, 9.361, 5.562], [3.873, 10.435, 5.964], [1.962, 5.207, 9.567], [5.571, 8.956, 12.784], [7.524, 7.031, 5.481], [6.04, 5.334, 11.656], [1.759, 1.684, 10.184], [2.306, 0.413, 6.106], [3.863, 0.217, 9.642], [7.704, 5.474, 5.819], [7.001, 9.549, 8.662], [0.225, 5.644, 5.612], [2.143, 3.384, 5.876], [7.676, 8.526, 6.043], [5.615, 3.677, 7.658], [6.231, 4.824, 5.412], [2.024, 1.841, 5.373], [4.663, 6.571, 9.667], [8.784, 1.875, 10.738], [0.423, 7.21, 5.156], [0.58, 5.734, 7.206], [1.295, 9.807, 5.441], [1.266, 4.502, 5.047], [0.193, 8.676, 5.881], [4.759, 6.249, 11.304], [7.543, 5.06, 11.092], [7.795, 1.502, 9.536], [8.257, 6.49, 10.939], [1.448, 9.788, 13.591], [5.008, 10.31, 11.992], [5.268, 0.07, 10.426], [9.158, 6.901, 22.118], [2.202, 2.453, 18.364], [7.408, 9.654, 23.891], [5.661, 8.365, 23.512], [3.833, 0.321, 20.045], [2.162, 4.381, 21.928], [2.165, 5.41, 18.28], [3.912, 1.971, 23.95], [7.449, 5.207, 20.239], [4.243, 3.33, 16.966], [2.233, 8.028, 18.037], [9.164, 3.122, 23.516], [0.41, 0.537, 22.417], [5.666, 4.373, 21.931], [0.414, 1.971, 23.945], [3.891, 5.595, 20.266], [1.429, 10.427, 18.051], [0.116, 2.184, 16.636], [9.159, 8.366, 23.51], [9.149, 9.272, 19.831], [3.905, 9.655, 23.886], [7.409, 7.213, 23.938], [3.846, 8.238, 20.015], [5.754, 0.231, 18.241], [0.47, 8.2, 19.967], [5.215, 8.233, 17.893], [7.41, 5.782, 22.412], [7.47, 1.276, 18.421], [7.473, 0.316, 20.29], [3.955, 3.102, 20.025], [5.559, 9.342, 19.726], [0.423, 3.07, 20.059], [2.079, 9.425, 19.718], [3.907, 7.215, 23.938], [3.91, 4.41, 23.883], [2.194, 4.068, 19.798], [0.332, 1.576, 18.641], [0.405, 9.656, 23.882], [3.908, 5.784, 22.412], [5.034, 4.845, 16.014], [6.13, 2.718, 18.886], [7.414, 1.969, 23.953], [3.91, 0.537, 22.424], [0.412, 4.412, 23.879], [3.822, 6.777, 18.5], [5.664, 9.624, 21.933], [2.16, 6.904, 22.114], [5.664, 3.119, 23.518], [2.163, 1.651, 22.129], [8.865, 2.789, 18.618], [5.66, 6.897, 22.121], [0.383, 0.282, 20.33], [2.157, 9.627, 21.928], [9.162, 4.376, 21.928], [2.163, 3.123, 23.514], [5.663, 1.648, 22.136], [4.253, 1.738, 18.445], [9.4, 8.056, 18.113], [9.16, 1.652, 22.132], [7.411, 0.534, 22.425], [0.412, 5.601, 20.223], [7.014, 5.155, 15.999], [0.022, 8.98, 13.377], [2.159, 8.367, 23.507], [3.938, 6.495, 16.208], [5.584, 4.386, 19.833], [0.409, 5.786, 22.406], [7.414, 4.41, 23.886], [9.154, 9.627, 21.931], [9.3, 4.386, 19.801], [0.522, 6.767, 18.333], [0.41, 7.216, 23.934], [9.21, 0.147, 18.29], [9.465, 5.344, 18.0], [4.626, 4.043, 14.142], [7.324, 8.301, 19.665], [1.324, 6.599, 14.106], [3.628, 9.1, 16.04], [2.278, 2.326, 15.846], [10.229, 9.451, 16.362], [2.117, 4.429, 14.198], [7.521, 1.776, 16.425], [3.759, 0.776, 16.648], [7.167, 0.277, 14.683], [8.82, 3.626, 16.232], [0.466, 7.111, 16.161], [8.594, 1.848, 13.49], [7.343, 7.19, 17.434], [2.529, 8.586, 13.773], [5.479, 5.536, 18.177], [8.02, 9.137, 15.891], [9.096, 8.411, 11.539]]}, "structure_after_r2SCAN": {"cell_angstrom": [10.5, 10.5, 29.0], "elements": "O O Si O Si O O O O O Si Si O O O O O O O Si O O Si O O O O O Si O O O O Si O Si O Si O O Si O O O Si O O O Si O Si Si Si Si Si O O O O O O O O O Si Si Si Si O Si O Si O O O Hf O O O O O O O Hf Hf O O O O O Hf Hf O O O O O O Hf Hf O O Hf O Hf O O Hf Hf O Hf Hf O O Hf O Hf O O Hf O O O O O O Hf O Hf O O Hf O O O Hf O Hf Hf O O Hf Hf O O O O O Pr Pr Pr Pr O O O Pr Pr O O Pr O O O Pr", "tags": "11101100100001111100010011001010101110101001101101000000001100000111111121221212111222211121221111211111122112211222122221212222112211121122211211111111111111111111", "positions_angstrom": [[2.968, 2.801, 12.043], [10.229, 4.635, 9.41], [2.272, 0.476, 9.272], [2.556, 7.418, 8.517], [1.63, 2.009, 11.581], [1.711, 0.471, 12.077], [2.048, 0.667, 7.69], [3.734, 3.728, 5.756], [1.456, 9.605, 9.649], [0.396, 8.59, 7.472], [4.088, 7.032, 8.167], [5.14, 9.681, 6.638], [4.251, 5.845, 7.079], [1.546, 0.225, 14.653], [5.313, 9.164, 14.245], [8.457, 4.133, 12.044], [0.263, 7.314, 9.767], [0.503, 6.019, 11.928], [7.866, 5.01, 7.367], [4.957, 4.532, 6.441], [5.914, 10.472, 7.839], [8.262, 10.441, 9.166], [1.022, 4.642, 8.33], [4.654, 8.32, 7.377], [6.288, 1.351, 10.138], [6.072, 9.219, 9.936], [7.579, 8.41, 7.668], [7.849, 2.363, 8.107], [9.143, 2.652, 12.088], [9.134, 9.117, 5.596], [0.292, 2.754, 12.1], [1.551, 3.405, 7.418], [7.209, 4.193, 9.736], [1.189, 8.236, 8.82], [7.217, 9.012, 12.498], [0.552, 5.754, 10.375], [4.858, 7.69, 11.981], [7.139, 3.821, 8.187], [3.567, 5.443, 11.854], [9.204, 5.132, 5.224], [3.439, 4.143, 12.871], [6.347, 9.361, 5.562], [3.873, 10.435, 5.964], [1.955, 5.223, 9.552], [5.603, 8.926, 12.692], [7.524, 7.031, 5.481], [6.126, 5.433, 11.632], [1.654, 1.799, 9.964], [2.306, 0.413, 6.106], [3.833, 0.293, 9.676], [7.704, 5.474, 5.819], [7.001, 9.549, 8.662], [0.225, 5.644, 5.612], [2.143, 3.384, 5.876], [7.676, 8.526, 6.043], [5.615, 3.677, 7.658], [6.231, 4.824, 5.412], [2.024, 1.841, 5.373], [4.755, 6.568, 9.586], [8.843, 1.915, 10.658], [0.423, 7.21, 5.156], [0.58, 5.734, 7.206], [1.295, 9.807, 5.441], [1.266, 4.502, 5.047], [0.193, 8.676, 5.881], [4.827, 6.278, 11.209], [7.595, 5.09, 11.037], [7.808, 1.503, 9.522], [8.357, 6.458, 10.775], [1.495, 9.894, 13.268], [5.061, 10.362, 11.998], [5.256, 0.109, 10.418], [9.11, 7.085, 21.561], [2.176, 2.609, 17.854], [7.36, 9.838, 23.335], [5.613, 8.549, 22.955], [3.779, 0.495, 19.508], [2.115, 4.565, 21.372], [2.113, 5.598, 17.74], [3.864, 2.155, 23.394], [7.405, 5.4, 19.682], [4.207, 3.552, 16.543], [2.198, 8.212, 17.535], [9.116, 3.306, 22.96], [0.362, 0.721, 21.861], [5.618, 4.557, 21.375], [0.366, 2.155, 23.388], [3.844, 5.78, 19.72], [1.426, 10.611, 17.483], [0.052, 2.368, 16.131], [9.111, 8.55, 22.954], [9.084, 9.443, 19.279], [3.858, 9.839, 23.329], [7.362, 7.397, 23.382], [3.791, 8.403, 19.518], [5.73, 0.41, 17.751], [0.412, 8.393, 19.42], [5.094, 8.429, 17.352], [7.362, 5.966, 21.855], [7.44, 1.461, 17.942], [7.452, 0.476, 19.762], [3.922, 3.302, 19.499], [5.496, 9.513, 19.207], [0.384, 3.273, 19.507], [2.023, 9.618, 19.194], [3.859, 7.399, 23.381], [3.862, 4.594, 23.327], [2.156, 4.245, 19.255], [0.287, 1.768, 18.114], [0.358, 9.84, 23.326], [3.86, 5.968, 21.855], [5.015, 5.019, 15.555], [6.113, 2.903, 18.421], [7.366, 2.153, 23.396], [3.863, 0.721, 21.867], [0.364, 4.596, 23.323], [3.752, 6.954, 18.012], [5.616, 9.808, 21.377], [2.113, 7.087, 21.557], [5.616, 3.303, 22.962], [2.115, 1.835, 21.573], [8.819, 2.963, 18.127], [5.612, 7.081, 21.565], [0.348, 0.466, 19.773], [2.11, 9.811, 21.371], [9.114, 4.56, 21.372], [2.115, 3.307, 22.957], [5.615, 1.832, 21.58], [4.259, 1.935, 17.942], [9.332, 8.23, 17.57], [9.113, 1.836, 21.576], [7.364, 0.718, 21.868], [0.354, 5.8, 19.672], [6.977, 5.44, 15.459], [0.056, 9.123, 13.164], [2.111, 8.551, 22.951], [3.775, 6.59, 15.533], [5.55, 4.592, 19.287], [0.361, 5.97, 21.85], [7.367, 4.594, 23.33], [9.106, 9.81, 21.375], [9.256, 4.585, 19.254], [0.451, 6.962, 17.807], [0.363, 7.4, 23.377], [9.178, 0.335, 17.746], [9.449, 5.495, 17.424], [4.762, 3.966, 13.755], [7.249, 8.486, 19.085], [1.705, 6.662, 13.955], [3.485, 9.343, 15.71], [2.242, 2.47, 15.441], [10.153, 9.652, 15.836], [2.231, 4.391, 13.933], [7.325, 2.065, 15.997], [3.902, 1.018, 16.079], [6.853, 0.561, 14.391], [8.733, 3.815, 15.768], [0.468, 7.35, 15.689], [8.591, 1.874, 13.362], [7.238, 7.494, 16.804], [2.621, 8.754, 13.42], [5.42, 5.758, 17.611], [7.909, 9.45, 15.477], [9.135, 8.405, 11.494]]}, "notes_on_the_results": {"known_limit": "Where our DFT code holds a lanthanide's 4f shell in the core, it uses pslibrary's PAW files with an added f projector. That projector was set by agreement with VASP, so a repeat in VASP isn't wholly independent. "}, "run_times": ["melt and quench of 2 cells with the learned potential PET-MAD, 64 runs (164 atoms): 1,977 to 4,476 s each on 4 vCPUs (AMD EPYC, Intel Xeon).", "r²SCAN relaxation in our DFT code, 128 runs (164 atoms): 141 to 1,120 s each on 16 vCPUs (AMD EPYC, Intel Xeon).", "HSE06 single point in our DFT code, 4 runs (164 atoms): 504 to 854 s each on 16 vCPUs (AMD EPYC, Intel Xeon)."]}